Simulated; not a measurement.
{"formula": "BaTi2O5", "space_group": "Pnma", "property": "elastic stiffness", "method": {"name": "r²SCAN, from the stresses under strains of about 1% with the atoms relaxed, at 0 K", "program": "dft", "known_error": "In our tests of r²SCAN on semiconductors and insulators without moments, the bulk modulus was typically 6% from the measured one (167 crystals), and the shear modulus 4%, mostly too high (57)."}, "notes": ["The constants are the independent ones, in Voigt's notation, with x along a and y in the plane of a and b.", "The first three moduli are a polycrystal's, as Hill's means of Reuss's and Voigt's bounds, and they give the sound speeds and the Debye temperature. The hydrostatic bulk modulus is a single crystal's, in the limit of zero pressure. The minimum conductivity is Cahill's estimate of what vibrations alone would carry in the same solid fully disordered, at high temperature, and isn't the crystal's.", "An elastically stable crystal can still have unstable vibrations.", "The remaining notes are on the crystal's structure and ground state.", "In a wide-gap oxide of Ti, V, Nb, Ta, Mo or W, the gap in r²SCAN is typically 0 to 15% below the measured edge of absorption, by our tests."], "structure": {"cell": {"a": 10.304, "b": 3.919, "c": 10.913}, "sites": [["Ba", "4c", 0.05, 0.25, 0.177], ["Ti", "4c", 0.1468, 0.25, 0.5923], ["Ti", "4c", 0.2662, 0.25, 0.8974], ["O", "4c", 0.0996, 0.25, 0.9246], ["O", "4c", 0.1992, 0.25, 0.417], ["O", "4c", 0.2654, 0.25, 0.7201], ["O", "4c", 0.3258, 0.25, 0.0694], ["O", "4c", 0.4893, 0.25, 0.8508]], "relaxed_in": "r²SCAN", "starting_structure": "a calculated one from the Materials Project"}, "values": {"bulk_modulus_GPa": 108, "shear_modulus_GPa": 55.5, "young_modulus_GPa": 142, "poisson_ratio": 0.28, "elastically_stable": true, "elastic_constants_GPa": {"C11": 112, "C12": 85.1, "C13": 72.3, "C22": 243, "C23": 101, "C33": 173, "C44": 80.6, "C55": 53.9, "C66": 71.1}, "density_g_per_cm3": 4.72, "hydrostatic_bulk_modulus_GPa": 99.9, "bulk_modulus_bounds_GPa": [99.9, 116], "shear_modulus_bounds_GPa": [51.9, 59.0], "universal_anisotropy_index": 0.85, "bulk_over_shear_modulus": 1.95, "young_moduli_along_x_y_z_GPa": [71.6, 161, 114], "linear_compressibilities_along_x_y_z_per_TPa": [6.78, 0.67, 2.56], "longitudinal_sound_speed_km_per_s": 6.21, "transverse_sound_speed_km_per_s": 3.43, "mean_sound_speed_km_per_s": 3.82, "debye_temperature_K": 475, "minimum_lattice_thermal_conductivity_W_per_m_K": 1.3}, "measured": ["Measured on BaTi2O5 (monoclinic, C2): density 5.2 g/cm³ (single crystal)."], "ground_state": {"method": "r²SCAN", "program": "dft", "energy_above_hull_meV_per_atom": 1, "magnetic_order": "none"}, "run_times": {"this_property": ["r²SCAN relaxation in a fixed cell for the elastic constants, 7 runs (32 atoms, 40 k-points): from 13 s (2 steps) to 98 s (6 steps) on 16 vCPUs, summing to 4.3 min."]}}